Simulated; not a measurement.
{"formula": "Y8Ag2In", "space_group": "C2/m", "property": "magnetic ground state among collinear orders", "method": {"name": "r²SCAN", "program": "dft", "known_error": "On metals with no moment on V to Ni or in an f shell in our tests, it told rightly whether a magnet has a net moment or is an antiferromagnet in 4 of 7, gave moments to 7 of 18 that have no magnetic order, and made weak magnets' moments several times too large. Its competing phases and elements may have used any of our builds. Put on one zero, their energies agreed within 0.13 meV per atom in nine of ten, but about one magnetic run in fifty ended in another state."}, "notes": ["The moments are spins alone, and a site's is that within a sphere whose radius is about 0.4 of its atom's shortest bond.", "A label such as Y1 counts that element's sites, in the structure's order.", "The polarisation is averaged over about 0.1 eV."], "caution": "Some of these results are doubtful; see the notes after them.", "values": {"magnetic_order": "ferromagnetic", "kind_of_order_is_decided_in_this_method": false, "net_moment_μB_per_formula_unit": 0.96, "magnetisation_T": 0.035, "site_moments_μB": {"Y1": 0.15, "Y4": 0.08}, "spin_polarisation_at_fermi_level_percent": 14, "list_of_orders": [{"order": "parallel spins", "energy_meV_per_magnetic_atom": 0}, {"order": "spins opposed in none of the Y1–Y1 pairs at 5.25 Å and all at 6.41 Å", "energy_meV_per_magnetic_atom": 4.6}, {"order": "spins opposed in all of the Y1–Y1 pairs at 5.25 Å and all at 6.41 Å", "energy_meV_per_magnetic_atom": 7.5}, {"order": "no moments", "energy_meV_per_magnetic_atom": 25}]}, "structure": {"cell": {"a": 17.966, "b": 5.251, "c": 7.116, "beta": 108.63}, "sites": [["Y", "4i", 0.0939, 0, 0.4662], ["Y", "4i", 0.1734, 0, 0.9788], ["Y", "4i", 0.3058, 0, 0.687], ["Y", "4i", 0.469, 0, 0.2257], ["Ag", "4i", 0.3179, 0, 0.2936], ["In", "2a", 0, 0, 0]], "relaxed_in": "r²SCAN", "starting_structure": "a calculated one from the Alexandria database"}, "ground_state": {"method": "r²SCAN", "program": "dft", "energy_above_hull_meV_per_atom": 33}, "notes_on_the_results": {"notes": ["By their coarse meshes of k-points, the list's energies can be several meV off.", "The crystal's relaxation moved far from the starting structure.", "The magnetic order is undecided, since the lowest states are too close to rank with confidence. One of them has opposed spins and no net moment, and the values are for another. DFT often gives a metal weak moments that the real one lacks, so this one's may not be real.", "No state is clearly lower than this one, of those found from 18 collinear starts. The list's distances and energies, per magnetic atom, are from rougher runs with fewer k-points, on the structure relaxed from parallel spins. With the full k-points, and relaxed only where that promised a gain, the best other state lies 3.8 meV per magnetic atom higher. One rougher run, whose opposed spins are slight within the atomic spheres, ended 1.6 meV per magnetic atom below parallel spins, and isn't counted among the other states. The atoms that count as magnetic here are 1/4 of the Y."]}}